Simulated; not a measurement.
{"formula": "PtO2", "space_group": "P6_3mc", "property": "point defect", "of": {"defect": "Yb on Pt's site"}, "method": {"name": "r²SCAN+rVV10 supercell at one k-point, searched from several starting structures in PBEsol, corrected for its size, and set against HSE06's band edges", "program": "VASP 6.6.1, with our DFT code for the band edges and the permittivity, and pydefect 0.10.1 for the correction", "known_error": "Levels of a 4f shell weren't checked against measurement, but in r²SCAN Eu's lay 1.1 and 2.9 eV nearer the valence band, in two crystals, than an empirical model of spectra puts them; formation energies were 0.5 eV off for Schottky and Frenkel pairs, nearly all in halides, and a like calculation of neutral oxygen vacancies was 0.8 eV off."}, "notes": ["Charges from +2 to −2 were calculated, in a supercell of 72 atoms whose images lie 10.3 Å apart. There, at one mean-value k-point, away from Γ, VASP relaxed 15 defect structures with PBEsol, and then, with r²SCAN+rVV10, the best at each charge that the defect held. A relaxation stops, often at its first step in the second functional, once it is predicted to gain under 4 meV more in the first or 8 meV in the second, and that gain is counted. One that runs out of steps may have up to 50 meV left. The size correction (after Kumagai and Oba) uses a static permittivity of 3.7 to 12.9 by axis.", "The band edges are HSE06's, by our DFT code, 3.0 eV apart. Aligned by the mean electrostatic potential, HSE06's valence-band top lies 0.93 eV below r²SCAN+rVV10's, and its conduction-band bottom 0.52 eV above r²SCAN+rVV10's, whose gap is 1.60 eV with the supercell's settings. These values leave out spin–orbit coupling, which widens the ground state's gap by 0.02 eV. Unless it is said below, a deep level stays put while those edges move, so its depth changes by that edge's shift.", "Each charge's spin was chosen at a k-point that splits degenerate levels, and in PBEsol unless another came close there, so a higher one may be the true one. Only the nearest neighbours are listed, so longer bonds may be left out.", "The remaining notes are on the crystal's structure and ground state.", "In our tests on compounds of Rh, Ir, Pd, Pt or Au with oxygen or a halogen, the gap in r²SCAN+rVV10 was typically 30 to 50% narrower than HSE06's, which may itself be too wide."], "caution": "Some of these results are doubtful; see the notes after them.", "values": {"stable_charges": null, "transition_levels": null, "formation_energy_with_fermi_level_at_valence_band_top_eV": null, "formation_energy_with_fermi_level_in_mid_gap_eV": null}, "structure": {"cell": {"a": 3.118, "c": 8.246}, "sites": [["Pt", "2b", "1/3", "2/3", 0], ["O", "2a", 0, 0, 0.1133], ["O", "2b", "1/3", "2/3", 0.387]], "relaxed_in": "r²SCAN+rVV10", "starting_structure": "a calculated one from the Materials Project"}, "ground_state": {"method": "r²SCAN+rVV10", "program": "our DFT code", "energy_above_hull_meV_per_atom": 73, "magnetic_order": "none"}, "notes_on_the_results": {"notes": ["The defect's levels aren't settled, since at a charge of +2, +1, 0 and −2 a run didn't finish or didn't settle.", "The study goes on without counting those runs of the defect, so none of the numbers below is settled. That leaves no calculated state at a charge of +2, +1 and −2, though one there may be stable. It may lie far lower, so any formation energy below may be far too high, and any charge beyond those that were calculated is a guess. As the Fermi level rises through the gap, the defect's charge goes from 0 to −1. (0/−1) lies 1.46 eV above the valence-band top and 1.58 eV below the conduction-band bottom.", "At a charge of −1, with one unpaired electron and 86% of the atoms' spin on one Yb, it has 6 O at 2.17 to 2.26 Å, where Pt had 6 O at 2.03 Å, and lies 0.4 Å off the site. At a charge of 0, with two unpaired electrons and 45% of the atoms' spin on one Yb, it has 6 O at 2.17 to 2.26 Å, where Pt had 6 O at 2.03 Å, and lies 0.4 Å off the site.", "Formation energy, not settled: 2.19 eV with the Fermi level in mid-gap (2.25 eV at the valence-band top and 0.67 eV at the conduction-band bottom), with chemical potentials, counted from the elements at 0 K, of −8.94 eV for Yb and −0.57 eV for Pt, in equilibrium with solid Pt₃O₄ from the Materials Project and solid Yb₂Pt₂O₇ (structure by analogy). By these energies the crystal can't form from O₂ at 1000 K and 1 bar (−1.10 eV for O), so the growth that needs the least of that gas is taken, whether or not it is the best.", "At a charge of 0 the defect can capture an electron from the conduction-band bottom, which frees 1.58 eV. Its luminescence isn't settled, since its levels aren't, so these numbers are only for information. The atoms then move, by 0.8 amu^½ Å in mass-weighted distance, and give 0.09 eV to phonons, so the emission peaks at 1.49 eV. Of that relaxation, 0.05 eV is the correction for the cell's size, mostly for the ions' polarisation beyond it. The motion and its forces are only those within the cell. They relax too little within the cell for the phonons' energy to be told from noise, but by a classical estimate the band is 0.16 eV wide at half its height at 300 K. As it came, that energy is 58 meV, for a Huang–Rhys factor of 1.6, which is only for information. The two states' parabolas cross 5.9 eV up, which is the classical barrier to capture without light. Any error in HSE06's gap passes into these energies.", "At a charge of +2, +1, 0 and −2 at least one starting structure didn't settle, or rearranged the whole cell, and is left out. Where Yb has a partly filled d or f shell, its levels are less sure, since r²SCAN misplaces such a shell. Spin–orbit coupling is left out, though it is strong in the f shell of Yb.", "The remaining notes are on the crystal's structure and ground state.", "The crystal lies 73 meV per atom above another structure of this formula, a measured one (COD 1530633) in space group Pnnm."]}, "run_times": {"this_property": ["Our DFT code, r²SCAN single point, 2 runs (6 atoms): 5 s (192 k-points) and 7 s (720 k-points) on 4 vCPUs (AMD EPYC).", "Our DFT code, r²SCAN single point with band energies, 3 runs (6 atoms, 192 k-points): from 6 s (bands at 30 k-points) to 8 s (bands at 89 k-points) on 4 vCPUs (AMD EPYC), summing to 20 s.", "Our DFT code, HSE06 single point with band energies (6 atoms, 192 k-points, bands at 5 k-points): 35 s on 16 vCPUs (Intel Xeon).", "Our DFT code, r²SCAN single point with band energies (6 atoms, 324 k-points, bands at 4 k-points): 9 s on 4 vCPUs (Intel Xeon).", "Our DFT code, r²SCAN DFPT Γ-point phonons, permittivity and Born charges with their ground state (6 atoms, 324 k-points, further k-points of its own for the field's response): 71 s on 4 vCPUs (Intel Xeon).", "pydefect, finite-size charge corrections, 7 runs: 2 to 3 s each on 4 vCPUs (Intel Xeon), summing to 19 s.", "Its runs, timed or not, include those on the perfect crystal, and any on an element, but not those behind its hull of competing phases."]}}